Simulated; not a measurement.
{"material": "amorphous MgAl₂O₄", "defect": "Hf in place of Al", "method": "These results are calculated by density functional theory, in the hybrid HSE06 unless a key names another functional. The film is modelled by 6 periodic cells, with no surface, which were chosen from 8 for a low energy and a wide gap. First the learned potential PET-MAD-S 1.6 quenched them from the melt at about 60 K/ps, with springs to keep hot anions from pairing. r²SCAN then aged each by keeping whichever of over 100 local disturbances lowered it, and r²SCAN+rVV10 relaxed it to zero stress. Plain r²SCAN then relaxed its atoms once more. Each site is a random Al atom of a cell. The film only relaxes about the defect, and isn't melted or annealed with it, so an impurity that was there during growth may be bonded otherwise. Our plane-wave PAW DFT code relaxed each charge at fixed volume and spin, first in r²SCAN (500 eV) from distorted starts and from the neighbouring charges' structures, and then in HSE06 (450 eV) from the best of those, at the k-point (¼, ¼, ¼), with Γ too for the band edges. Spin–orbit coupling and zero-point motion are left out. Charged cells have Kumagai and Oba's correction, and vertical levels that of Gake et al., both in our own code, with the film's dielectric constants from perturbation theory in r²SCAN, at Γ in one to three of its cells.", "known_error": "In our tests, mostly on vacancies, H and main-group guests in oxides and nitrides, a site's thermodynamic level in HSE06 moved by 0.05 eV in VASP at the same structures (root mean square), by 0.2 in a cell four times as large, and by 0.2 with 60% more starts, which moved a mean of six sites by 0.1. Most hardly moved, and a few by 1 eV or more. Those starts moved HSE06's vertical levels by 0.4 eV, and formation energies in both HSE06 and r²SCAN by 0.2, apart from two sites in Si₃N₄. Where we compared them, HSE06's gaps of such cells lay from about 1.5 eV under measured ones (SiO₂ and AlN) to about 1 over (Nb₂O₅), so whether a level near an edge is in a real film's gap isn't settled.", "check_against_measurements": "In HSE06, eleven vertical levels in amorphous oxides were 0.9 eV from measured absorption, photoemission and detrapping energies (root mean square), which misses our bar of 0.6, though an absorption also has the attraction that these leave out. The error in a change was 1.2 eV, against 2.1 for predicting none. HSE06's thermodynamic levels in two silicate glasses failed against redox potentials in melts: under 80% of pairs were in order, and changes were worse than predicting none. A melt compensates each charge and these cells don't, and the errors follow the defect's charge, by about 1 eV for each unit.", "definitions": "A level is the Fermi level at which two relaxed charges are equal in energy, whatever barrier lies between them. A vertical level keeps the atoms of its first charge, and has no attraction between electron and hole. Each method's edges are its own highest filled and lowest empty levels of the same cell with nothing added. They can be tail states, and they and the film's own traps can lie on the miscoordinated atoms that a fast quench leaves. U is the level at which a charge gains an electron less that at which it loses one. It is given only at sites where every carrier is on or beside the defect, and the spin on the Hf changes in both steps with no bond between anions made or broken, so its mean needn't be the difference of the mean levels. A carrier counts as spread if under about half of it lies in a sphere of 15 atoms' volume. So small a cell can't hold a shallow, hydrogen-like state. A state with no unpaired electron is spin-restricted. Each method has its own state of each charge, which is the lowest that it found, except that one with a spread carrier has to be 0.7 eV lower to count, and one with a carrier trapped elsewhere 0.5 eV. Charges that weren't tried can be lower, as the film itself can trap further carriers. A bond is any contact within 0.45 Å of the covalent radii's sum that no third atom bridges at over 80°. Formation energies have the Fermi level at the method's own valence edge, and exchange atoms with hcp Hf and fcc Al. They leave out what the glass itself gained, where undoing the defect shows a gain. If the Hf held all the change, its formal valence would be the charge plus 3.", "charges_tried": ["+1", "0", "−1"], "sites": 6, "levels": [{"charges": "+1/0", "above_valence_edge_in_hse06_ev": {"mean": 4.98, "standard_deviation": 0.37, "sites": 6}, "below_conduction_edge_in_hse06_ev": {"mean": 0.19, "standard_deviation": 0.42, "sites": 6}, "above_valence_edge_by_site_in_hse06_ev": [4.85, 5.01, 4.41, 5.54, 5.15, 4.92], "above_valence_edge_in_r2scan_ev": {"mean": 4.01, "standard_deviation": 0.25, "sites": 6}, "notes_on_hse06": ["At 2 of the 6 sites it lies above the conduction edge, so charge 0 is at best metastable."]}, {"charges": "0/−1", "above_valence_edge_in_hse06_ev": {"mean": 4.78, "standard_deviation": 0.37, "sites": 6}, "below_conduction_edge_in_hse06_ev": {"mean": 0.4, "standard_deviation": 0.44, "sites": 6}, "above_valence_edge_by_site_in_hse06_ev": [4.9, 4.35, 4.83, 4.33, 4.98, 5.26], "above_valence_edge_where_all_carriers_are_on_or_beside_the_defect_in_hse06_ev": {"mean": 4.99, "standard_deviation": 0.19, "sites": 4}, "above_valence_edge_in_r2scan_ev": {"mean": 4.05, "standard_deviation": 0.28, "sites": 6}, "notes_on_hse06": ["At 2 of the 6 sites a carrier lies mainly on the film's atoms beyond the defect's first neighbours at charge −1, in a trap that the film has anyway or that the defect made.", "At 1 of the 6 sites it lies above the conduction edge, so charge −1 is at best metastable."]}, {"charges": "+1/−1", "above_valence_edge_in_hse06_ev": {"mean": 4.88, "standard_deviation": 0.19, "sites": 6}, "below_conduction_edge_in_hse06_ev": {"mean": 0.3, "standard_deviation": 0.3, "sites": 6}, "above_valence_edge_by_site_in_hse06_ev": [4.88, 4.68, 4.62, 4.94, 5.07, 5.09], "above_valence_edge_where_all_carriers_are_on_or_beside_the_defect_in_hse06_ev": {"mean": 4.91, "standard_deviation": 0.22, "sites": 4}, "above_valence_edge_in_r2scan_ev": {"mean": 4.03, "standard_deviation": 0.18, "sites": 6}, "notes_on_hse06": ["At 2 of the 6 sites a carrier lies mainly on the film's atoms beyond the defect's first neighbours at charge −1, in a trap that the film has anyway or that the defect made.", "At 1 of the 6 sites it lies above the conduction edge, so charge −1 is at best metastable."]}], "vertical_levels": [{"from_charge": "0", "to_charge": "+1", "above_valence_edge_in_hse06_ev": {"mean": 3.18, "standard_deviation": 0.49, "sites": 6}, "below_conduction_edge_in_hse06_ev": {"mean": 2.0, "standard_deviation": 0.59, "sites": 6}, "above_valence_edge_by_site_in_hse06_ev": [2.64, 3.06, 2.71, 3.87, 3.19, 3.6]}, {"from_charge": "−1", "to_charge": "0", "above_valence_edge_in_hse06_ev": {"mean": 3.51, "standard_deviation": 0.31, "sites": 4}, "below_conduction_edge_in_hse06_ev": {"mean": 1.65, "standard_deviation": 0.32, "sites": 4}, "above_valence_edge_by_site_in_hse06_ev": [3.73, null, 3.62, null, 3.04, 3.64], "notes_on_hse06": ["At 2 of the 6 sites there is no value, as a carrier lay away from the defect, the orbital nearest the gap wasn't the defect's, the changed state wasn't found on it, or a calculation failed. The mean leaves such sites out."]}], "u_by_charge_in_hse06_ev": {"0": {"mean": 0.16, "standard_deviation": 0.27, "sites": 4}}, "states_in_hse06": [{"charge": "+1", "sites_where_it_is_the_lowest_of_the_charges_tried_somewhere_in_the_gap": 6, "sites_by_unpaired_electrons": {"0": 6}, "bonds_of_the_added_Hf": {"O": {"mean_number": 5.8, "mean_length_angstrom": 2.1}}, "formation_energy_in_r2scan_ev": {"mean": -2.71, "standard_deviation": 0.6, "sites": 6}}, {"charge": "0", "sites_by_where_its_carriers_lie": {"on or beside the defect": 6}, "sites_where_it_is_the_lowest_of_the_charges_tried_somewhere_in_the_gap": 3, "sites_by_unpaired_electrons": {"1": 6}, "sites_by_element_with_most_spin": {"Hf": 6}, "spin_on_the_added_Hf_where_the_state_has_unpaired_electrons": {"mean": 0.42, "standard_deviation": 0.07, "sites": 6}, "bonds_of_the_added_Hf": {"O": {"mean_number": 5.3, "mean_length_angstrom": 2.12}}, "formation_energy_in_r2scan_ev": {"mean": 1.3, "standard_deviation": 0.41, "sites": 6}}, {"charge": "−1", "sites_by_where_its_carriers_lie": {"on or beside the defect": 4, "some trapped elsewhere in the film": 2}, "sites_where_it_is_the_lowest_of_the_charges_tried_somewhere_in_the_gap": 5, "sites_by_unpaired_electrons": {"0": 6}, "the_guests_spin_and_bonds_are_of": "the 4 of these sites with no carrier elsewhere", "bonds_of_the_added_Hf": {"O": {"mean_number": 4.8, "mean_length_angstrom": 2.11}, "Mg": {"mean_number": 0.2, "mean_length_angstrom": 3.0}, "Al": {"mean_number": 0.2, "mean_length_angstrom": 3.24}}, "formation_energy_in_r2scan_ev": {"mean": 5.36, "standard_deviation": 0.61, "sites": 6}}], "film": {"cells": 6, "atoms_in_a_cell": {"Al": 30, "Mg": 15, "O": 60}, "atoms_of_all_its_cells_by_number_of_bonds_in_r2scan": {"Al": {"4": 115, "5": 57, "6": 8}, "Mg": {"4": 20, "5": 57, "6": 13}, "O": {"2": 4, "3": 202, "4": 148, "5": 6}}, "density_in_r2scan_rvv10_g_per_cm3": 3.08, "static_dielectric_constant_in_r2scan": 8.49, "electronic_dielectric_constant_in_r2scan": 2.8, "gap_in_hse06_ev": 5.17, "gap_in_r2scan_ev": 4.1, "cells_found_to_trap_one_hole_stably_with_nothing_added_in_hse06": "6 of 6", "level_of_that_hole_above_valence_edge_in_hse06_ev": {"mean": 0.69, "standard_deviation": 0.19, "sites": 6}, "cells_found_to_trap_one_electron_stably_with_nothing_added_in_hse06": "1 of 6"}, "run_times": ["a batch of r²SCAN relaxations in our DFT code, 81 runs (105 atoms): 10 to 416 s each on 16 vCPUs (AMD EPYC).", "a batch of r²SCAN single points in our DFT code, 6 runs (105 atoms): 8 to 11 s each on 16 vCPUs (AMD EPYC).", "a batch of HSE06 relaxations in our DFT code, 32 runs (105 atoms): 52 to 763 s each on 16 vCPUs (AMD EPYC).", "a batch of HSE06 single points in our DFT code, 12 runs (105 atoms): 19 to 198 s each on 16 vCPUs (AMD EPYC)."]}